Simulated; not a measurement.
{"material": "amorphous SiO₂/largely crystalline HfO₂ with an oxide layer of 75% Ho and 25% Ba", "family": "dipole layers between amorphous silica and largely crystalline hafnia", "design": {"dopant": "Ba", "codopant": "Ho", "share": 75}, "added_cations_1e14_per_cm2": {"Ba": 1.81, "Ho": 5.44}, "method": "Learned potentials made this structure. NEP89 quenched the two films, and PET-MAD relaxed them, and then, with every mass set to 25 u, melted the middle of the stack at 5000 K, held it at 3200 K for 4.5 ps, cooled it to 1400 K in 9 ps and then to 100 K, and relaxed it. r²SCAN in our DFT code at 500 eV (PAW, Γ point, dipole correction) then relaxed it for up to 12 steps, towards 0.12 eV/Å. Atoms tagged 0 stayed where the potentials put them, and those tagged 2 moved as one body. The undoped stacks' and crystalline oxides' values were calculated beforehand in our DFT code, with the same PAW files. A threshold shift is the vacuum step of a blank, which is the same stack with a layer of HfO₂, less this stack's. The learned potential is poor for open 4f shells, so it melted Y in place of Ho, and only the DFT relaxation tells the two apart. There Ho is trivalent, with its 4f electrons held in the core, so their levels are left out of the gap.", "check_against_measurements": "This method missed its check: for six elements, differences between mean shifts were 0.32 V off, where 0.25 was allowed and predicting no change gives 0.44. That supports a large change's direction, and not its size. The other quantities are unchecked. No measured shift was compared for Ba. No measured shift was compared for Ho.", "limits": "There is no silicon channel, gate metal or fixed charge, and the layer was put at the interface by hand. The potentials have no explicit long-range electrostatics. PET-MAD's energies favour large dipoles more than r²SCAN's do, so it probably exaggerates differences between layers. The slab's free faces can set its gap. The melt's height is fixed by an assumed volume for each oxide, which the added thickness mostly repeats.", "note": "This is one small glass. Its step scatters from glass to glass by 0.6 to 1.2 V, depending on the layer, so only the mean of many is a prediction. A state's shares are as our DFT code divides it among the atoms, and another division would give other shares.", "caution": "Some of these results are doubtful; see the notes after them.", "zero_of_the_shifts": "The blank only adds HfO₂ to HfO₂, which should shift nothing, yet its vacuum step lies 0.26 ± 0.05 V from that of the stack with no layer, for an unknown cause. So the zero of these shifts is unsure by about that much, and those from the blank were mostly more negative than the measured ones.", "threshold_shift_of_all_cells_V": {"mean": -0.553, "standard_error": 0.078, "cells": 128, "mean_from_the_stack_with_no_layer": -0.289}, "r2SCAN": {"vacuum_step_hafnia_less_silica_eV": 0.516, "slab_gap_eV": 3.559, "highest_filled_state_shares": {"Si": 0.0, "O": 0.95, "Hf": 0.03, "Ho": 0.01, "Ba": 0.0}, "lowest_empty_state_shares": {"Si": 0.25, "O": 0.71, "Hf": 0.0, "Ho": 0.01, "Ba": 0.03}, "threshold_shift_V": -2.024, "largest_force_left_eV_per_angstrom": 0.099, "dopants": {"Ba": {"effective_coordination_number": 4.79, "oxygen_bond_angstrom": 2.701, "share_of_its_oxygens_on_Si": 0.73, "share_of_its_oxygens_on_Hf": 0.27}, "Ho": {"effective_coordination_number": 5.58, "oxygen_bond_angstrom": 2.291, "share_of_its_oxygens_on_Si": 0.38, "share_of_its_oxygens_on_Hf": 0.62}}, "Si_O_Si_bridges": 43, "oxygens_on_one_Si": 10, "O_O_bonds": 0}, "structure_from_the_learned_potentials": {"cell_angstrom": [10.5, 10.5, 30.0], "elements": "Si O O O O O O Si O Si O O Si O Si Si O O O O O O O Si O Si Si Si O Si O O Si O Si O O O Si Si O O O O O O Si Si O O O O O O Si Si O O O O O Si Si O O O O Si O Si O Si O Hf Hf O Hf Hf Hf O O Hf Hf O O Hf Hf O Hf O O O O O O O Hf O Hf Hf O O O Hf O O O O O O Hf O O Hf O O O Hf O O O Hf O O O Hf O Hf O O O O O O O Hf Hf O Hf Hf O O O O O Ho Ho O O O Ho O Ho O O Ba Ba O Ho O O O Ho", "tags": "0001010101010001011001101010100111000001011010011110001100101100101111101222212122212212112121222111122122112211111112222221122111212121122121111111111111111111111", "positions_angstrom": [[4.192, 7.309, 6.518], [10.113, 2.678, 7.194], [5.676, 0.878, 5.396], [2.297, 6.662, 14.655], [7.445, 2.252, 6.902], [4.528, 7.003, 12.531], [2.158, 2.069, 6.673], [5.507, 8.388, 12.1], [2.629, 6.923, 6.291], [1.425, 1.116, 12.544], [1.363, 6.406, 8.619], [4.622, 6.009, 10.079], [7.486, 5.762, 8.853], [6.693, 7.176, 8.74], [5.198, 10.013, 6.216], [8.63, 0.264, 9.981], [8.448, 8.192, 6.652], [7.937, 5.271, 10.291], [0.189, 7.788, 10.908], [10.499, 6.681, 6.251], [5.989, 3.708, 5.529], [4.061, 2.897, 10.269], [1.892, 8.87, 9.711], [3.377, 1.341, 7.469], [10.333, 1.413, 12.828], [1.363, 6.176, 6.991], [9.307, 0.864, 14.024], [5.959, 2.256, 6.279], [4.88, 9.4, 13.159], [1.162, 3.162, 7.355], [6.44, 9.789, 7.237], [8.314, 5.554, 12.863], [1.488, 7.302, 9.953], [10.12, 10.428, 10.493], [8.837, 1.728, 7.499], [5.156, 6.067, 6.159], [8.263, 9.516, 9.055], [6.666, 4.734, 7.899], [5.213, 7.354, 9.357], [1.034, 5.68, 14.876], [4.788, 8.552, 5.612], [5.625, 2.184, 12.25], [5.94, 4.591, 11.713], [4.737, 2.256, 7.379], [7.528, 0.597, 11.113], [1.644, 3.34, 8.91], [6.424, 5.077, 6.305], [7.258, 1.83, 12.113], [8.063, 3.177, 11.711], [2.366, 1.593, 13.711], [1.02, 4.393, 13.86], [8.926, 6.031, 8.169], [8.643, 1.626, 9.107], [3.774, 10.405, 6.885], [4.785, 3.463, 11.606], [7.535, 4.753, 11.768], [4.245, 7.67, 8.116], [7.83, 5.786, 5.804], [5.136, 8.518, 10.482], [1.404, 4.589, 6.668], [10.082, 6.515, 14.938], [0.771, 9.367, 10.846], [8.938, 6.659, 6.659], [8.978, 0.225, 6.887], [7.767, 1.353, 13.559], [2.813, 1.052, 8.966], [2.29, 6.395, 11.048], [2.568, 2.354, 9.878], [1.69, 2.09, 11.198], [3.808, 5.982, 11.511], [7.063, 8.076, 12.204], [8.029, 9.513, 7.445], [4.927, 0.68, 18.369], [9.54, 1.459, 24.177], [4.293, 9.292, 23.076], [0.794, 7.854, 24.6], [6.041, 1.457, 24.177], [0.752, 2.994, 19.266], [9.54, 6.708, 24.176], [4.208, 9.458, 20.862], [2.542, 8.176, 22.783], [7.79, 9.295, 23.079], [2.542, 6.705, 24.173], [4.284, 4.162, 20.961], [0.788, 5.413, 24.542], [0.792, 4.042, 23.074], [9.352, 5.306, 20.473], [7.786, 5.415, 24.549], [2.545, 0.507, 20.524], [0.877, 9.602, 20.907], [7.792, 2.608, 24.603], [9.475, 9.65, 19.021], [6.042, 2.928, 22.788], [2.599, 9.611, 18.812], [7.793, 7.857, 24.604], [4.291, 7.854, 24.602], [7.79, 4.045, 23.077], [1.272, 0.618, 16.435], [8.06, 8.193, 19.527], [5.859, 0.328, 20.23], [7.834, 9.515, 21.009], [2.542, 2.925, 22.782], [4.289, 2.604, 24.602], [4.155, 8.152, 19.159], [7.787, 0.166, 24.552], [9.53, 0.206, 22.592], [3.499, 2.255, 16.458], [5.895, 4.23, 18.683], [0.794, 2.604, 24.601], [2.537, 0.201, 22.591], [2.745, 5.415, 20.45], [7.584, 6.488, 20.358], [4.603, 6.526, 20.18], [3.065, 0.401, 17.171], [8.011, 7.51, 17.543], [2.448, 4.219, 18.925], [1.01, 4.869, 16.326], [0.792, 9.292, 23.075], [9.54, 8.18, 22.788], [6.037, 0.205, 22.592], [0.788, 0.163, 24.544], [4.291, 4.043, 23.074], [2.538, 5.451, 22.59], [9.921, 1.631, 18.588], [3.593, 4.469, 12.146], [6.042, 6.706, 24.176], [6.036, 5.454, 22.59], [6.082, 5.063, 20.378], [4.293, 1.55, 20.663], [4.593, 7.749, 17.26], [4.292, 0.163, 24.547], [7.836, 4.084, 20.984], [6.042, 8.179, 22.788], [0.696, 1.739, 20.846], [9.529, 5.455, 22.591], [6.48, 8.59, 16.852], [9.351, 0.67, 20.397], [9.541, 2.93, 22.788], [2.542, 1.456, 24.174], [0.837, 8.517, 19.152], [4.291, 5.412, 24.546], [2.265, 7.13, 19.492], [7.533, 1.383, 20.141], [0.783, 4.492, 20.92], [9.715, 1.724, 15.317], [4.062, 7.899, 14.823], [8.314, 7.66, 13.893], [4.003, 9.809, 15.819], [1.567, 10.05, 12.074], [9.3, 9.77, 14.247], [1.417, 2.66, 15.437], [6.43, 7.724, 15.057], [4.266, 2.864, 18.675], [9.843, 4.502, 18.723], [2.283, 1.662, 18.839], [0.18, 4.443, 11.653], [5.38, 1.036, 14.796], [7.427, 10.237, 16.477], [9.678, 0.025, 16.876], [6.181, 8.912, 19.045], [9.937, 7.08, 19.597], [0.365, 8.313, 17.257], [9.98, 6.292, 17.213]]}, "structure_after_r2SCAN": {"cell_angstrom": [10.5, 10.5, 30.0], "elements": "Si O O O O O O Si O Si O O Si O Si Si O O O O O O O Si O Si Si Si O Si O O Si O Si O O O Si Si O O O O O O Si Si O O O O O O Si Si O O O O O Si Si O O O O Si O Si O Si O Hf Hf O Hf Hf Hf O O Hf Hf O O Hf Hf O Hf O O O O O O O Hf O Hf Hf O O O Hf O O O O O O Hf O O Hf O O O Hf O O O Hf O O O Hf O Hf O O O O O O O Hf Hf O Hf Hf O O O O O Ho Ho O O O Ho O Ho O O Ba Ba O Ho O O O Ho", "tags": "0001010101010001011001101010100111000001011010011110001100101100101111101222212122212212112121222111122122112211111112222221122111212121122121111111111111111111111", "positions_angstrom": [[4.192, 7.309, 6.518], [10.113, 2.678, 7.194], [5.676, 0.878, 5.396], [2.181, 6.471, 14.753], [7.445, 2.252, 6.902], [4.46, 6.941, 12.546], [2.158, 2.069, 6.673], [5.458, 8.32, 12.161], [2.629, 6.923, 6.291], [1.326, 1.044, 12.588], [1.363, 6.406, 8.619], [4.606, 5.996, 10.063], [7.486, 5.762, 8.853], [6.693, 7.176, 8.74], [5.198, 10.013, 6.216], [8.646, 0.263, 9.986], [8.448, 8.192, 6.652], [7.902, 5.234, 10.286], [0.167, 7.764, 10.873], [10.499, 6.681, 6.251], [5.989, 3.708, 5.529], [4.006, 2.855, 10.305], [1.93, 8.835, 9.749], [3.377, 1.341, 7.469], [10.222, 1.259, 12.87], [1.363, 6.176, 6.991], [9.207, 0.683, 14.076], [5.959, 2.256, 6.279], [4.82, 9.322, 13.217], [1.162, 3.162, 7.355], [6.44, 9.789, 7.237], [8.265, 5.482, 12.876], [1.489, 7.274, 9.967], [10.163, 10.418, 10.417], [8.837, 1.728, 7.499], [5.156, 6.067, 6.159], [8.263, 9.516, 9.055], [6.666, 4.734, 7.899], [5.213, 7.354, 9.357], [0.932, 5.482, 15.032], [4.788, 8.552, 5.612], [5.588, 2.119, 12.276], [5.905, 4.531, 11.697], [4.737, 2.256, 7.379], [7.56, 0.556, 11.14], [1.644, 3.34, 8.91], [6.424, 5.077, 6.305], [7.222, 1.761, 12.164], [8.017, 3.112, 11.738], [2.226, 1.511, 13.791], [0.956, 4.175, 14.029], [8.926, 6.031, 8.169], [8.643, 1.626, 9.107], [3.774, 10.405, 6.885], [4.751, 3.4, 11.639], [7.502, 4.69, 11.759], [4.245, 7.67, 8.116], [7.83, 5.786, 5.804], [5.139, 8.48, 10.519], [1.404, 4.589, 6.668], [9.95, 6.268, 15.047], [0.768, 9.334, 10.838], [8.938, 6.659, 6.659], [8.978, 0.225, 6.887], [7.692, 1.271, 13.616], [2.813, 1.052, 8.966], [2.263, 6.332, 11.046], [2.513, 2.323, 9.911], [1.625, 2.015, 11.225], [3.79, 5.928, 11.495], [6.998, 7.958, 12.3], [8.029, 9.513, 7.445], [4.754, 0.34, 18.481], [9.335, 1.039, 24.291], [4.088, 8.872, 23.19], [0.589, 7.433, 24.714], [5.836, 1.037, 24.292], [0.562, 2.618, 19.402], [9.335, 6.288, 24.29], [4.007, 9.037, 20.952], [2.337, 7.756, 22.898], [7.585, 8.875, 23.193], [2.337, 6.285, 24.287], [4.082, 3.768, 21.055], [0.583, 4.993, 24.657], [0.586, 3.622, 23.188], [9.155, 4.926, 20.58], [7.581, 4.995, 24.664], [2.335, 0.108, 20.652], [0.662, 9.204, 21.005], [7.587, 2.187, 24.717], [9.275, 9.287, 19.112], [5.837, 2.508, 22.902], [2.398, 9.247, 18.888], [7.588, 7.436, 24.718], [4.086, 7.434, 24.716], [7.585, 3.625, 23.191], [1.118, 0.359, 16.552], [7.866, 7.815, 19.613], [5.666, -0.073, 20.375], [7.644, 9.094, 21.117], [2.336, 2.505, 22.896], [4.084, 2.184, 24.716], [3.949, 7.775, 19.238], [7.582, -0.254, 24.666], [9.324, -0.214, 22.706], [3.325, 1.975, 16.624], [5.731, 3.805, 18.812], [0.589, 2.184, 24.715], [2.332, -0.219, 22.705], [2.55, 5.04, 20.562], [7.386, 6.104, 20.425], [4.407, 6.122, 20.205], [2.913, 0.093, 17.291], [7.802, 7.173, 17.607], [2.254, 3.847, 19.043], [0.892, 4.666, 16.47], [0.587, 8.872, 23.189], [9.335, 7.76, 22.902], [5.832, -0.215, 22.706], [0.583, -0.257, 24.659], [4.086, 3.623, 23.189], [2.333, 5.031, 22.704], [9.72, 1.259, 18.709], [3.57, 4.428, 12.163], [5.837, 6.285, 24.29], [5.83, 5.034, 22.704], [5.894, 4.677, 20.492], [4.094, 1.138, 20.799], [4.386, 7.5, 17.295], [4.087, -0.258, 24.661], [7.652, 3.706, 21.091], [5.837, 7.758, 22.902], [0.492, 1.342, 20.971], [9.324, 5.035, 22.705], [6.304, 8.317, 16.954], [9.159, 0.259, 20.542], [9.336, 2.509, 22.902], [2.336, 1.036, 24.289], [0.639, 8.146, 19.239], [4.086, 4.992, 24.66], [2.065, 6.767, 19.616], [7.34, 0.979, 20.312], [0.582, 4.092, 21.032], [9.619, 1.471, 15.407], [3.949, 7.728, 14.877], [8.176, 7.505, 14.028], [3.884, 9.612, 15.858], [1.514, 9.984, 12.107], [9.138, 9.584, 14.202], [1.32, 2.42, 15.594], [6.256, 7.499, 15.124], [4.066, 2.497, 18.885], [9.671, 4.143, 18.82], [2.095, 1.284, 18.982], [0.173, 4.451, 11.854], [5.323, 0.885, 14.983], [7.314, 9.931, 16.548], [9.538, -0.225, 17.021], [5.988, 8.552, 19.133], [9.734, 6.704, 19.669], [0.143, 7.97, 17.353], [9.759, 5.951, 17.322]]}, "notes_on_the_results": {"known_limit": "Where our DFT code holds a lanthanide's 4f shell in the core, it uses pslibrary's PAW files with an added f projector. That projector was set by agreement with VASP, so a repeat in VASP isn't wholly independent. "}, "run_times": ["melt and quench of 2 cells with the learned potential PET-MAD, 64 runs (163 atoms): 2,783 to 5,676 s each on 4 vCPUs (AMD EPYC, Intel Xeon).", "r²SCAN relaxation in our DFT code, 128 runs (163 atoms): 131 to 1,271 s each on 16 vCPUs (AMD EPYC, Intel Xeon).", "HSE06 single point in our DFT code, 4 runs (163 atoms): 660 to 1,453 s each on 16 vCPUs (Intel Xeon)."]}